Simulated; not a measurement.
{"formula": "SrCN2", "space_group": "R-3m", "property": "point defect", "of": {"defect": "Y on Sr's site"}, "method": {"name": "HSE06 supercell at one k-point, with the atoms held where r²SCAN left them after a search in PBEsol, and corrected for its size", "program": "VASP 6.6.1, with our DFT code for the band gap and the permittivities, and pydefect 0.10.1 for the correction", "known_error": "Twenty donors' levels were 0.13 eV from measured ones on average, but the eight deeper than 0.1 eV were 0.3 off and the worst 1.2."}, "notes": ["Charges from +1 to −1 were calculated, in a supercell of 48 atoms whose images lie 9.7 Å apart. There, at one mean-value k-point, away from Γ, VASP relaxed nine defect structures with PBEsol, and then, with r²SCAN, the best at each charge that the defect held. A relaxation stops, often at its first step in the second functional, once it is predicted to gain under 4 meV more in the first or 8 meV in the second, and that gain is counted. One that runs out of steps may have up to 50 meV left. The size correction (after Kumagai and Oba) uses a static permittivity of 6.2 to 9.5 by axis.", "Only the nearest neighbours are listed, so longer bonds may be left out.", "The remaining notes are on the crystal's structure and ground state.", "The gap in r²SCAN is typically 20 to 30% too narrow, by our tests."], "caution": "Some of these results are doubtful; see the notes after them.", "values": {"host_band_gap_eV": 4.38, "stable_charges": [1, 0, -1], "transition_levels": [{"charges": "+1/0", "above_valence_band_eV": 4.23, "below_conduction_band_eV": 0.15, "kind": "shallow donor"}, {"charges": "0/-1", "above_valence_band_eV": 4.31, "below_conduction_band_eV": 0.07}]}, "structure": {"cell": {"a": 3.973, "c": 15.095}, "sites": [["Sr", "3a", 0, 0, 0], ["C", "3b", 0, 0, 0.5], ["N", "6c", 0, 0, 0.4185]], "relaxed_in": "r²SCAN", "starting_structure": "a measured one from the Crystallography Open Database"}, "ground_state": {"method": "r²SCAN", "program": "our DFT code", "energy_above_hull_meV_per_atom": 0, "magnetic_order": "none"}, "notes_on_the_results": {"notes": ["VASP then ran HSE06 on two of the defect's structures and on the perfect cell, with the atoms held. Those are the states that were stable in r²SCAN or might become so, and the hybrid hasn't tested any other charge. The valence-band top is the perfect cell's highest level, moved by r²SCAN's step from its k-point to the true top, and the gap of 4.4 eV is HSE06's by our DFT code.", "As the Fermi level rises through the gap, the defect's charge goes from +1 to 0, then −1. (+1/0) is shallow: no deeper state of its electron was found, and a hydrogen-like model with a calculated band mass of 0.58 free-electron masses binds it by roughly 0.15 eV. (0/−1) lies 4.31 eV above the valence-band top and 0.07 eV below the conduction-band bottom.", "Counting from the valence-band top, the study from r²SCAN's energies, in the same gap, has (+1/−1) at 4.13 eV.", "At a charge of +1, it has 6 N at 2.39 Å, where Sr had 6 N at 2.63 Å. At a charge of −1, it has 6 N at 2.26 to 2.77 Å and 1 C at 2.53 Å, where Sr had 6 N at 2.63 Å, and lies 0.4 Å off the site.", "A shallow level's depth isn't the hybrid's own, since the model takes its mass and permittivity from the study in r²SCAN. The level (0/−1) lies so near the conduction-band bottom that the charge −1 may not be stable. HSE06 often makes so wide a gap too narrow, by a few tenths of an eV or, in the widest, by over 2 eV, so levels may lie further from one edge or both than is given, and one just inside the true gap may be missed.", "Another form of this crystal is 1 meV per atom lower, so this one may be unstable to a distortion that this supercell can't hold."]}, "run_times": {"this_property": ["Our DFT code, r²SCAN single point (4 atoms, 196 k-points): 4 s on 4 vCPUs (AMD EPYC).", "Our DFT code, HSE06 single point with band energies (4 atoms, 108 k-points, bands at 2 k-points): 7 s on 16 vCPUs (AMD EPYC).", "Our DFT code, r²SCAN single point with band energies (4 atoms, 320 k-points, bands at 4 k-points): 6 s on 4 vCPUs (AMD EPYC).", "Our DFT code, r²SCAN DFPT Γ-point phonons, permittivity and Born charges with their ground state (4 atoms, 196 k-points, further k-points of its own for the field's response): 16 s on 4 vCPUs (AMD EPYC).", "pydefect, finite-size charge corrections, 12 runs: 2 to 5 s each on 4 vCPUs (AMD EPYC), summing to 39 s.", "Its runs, timed or not, include those on the perfect crystal, and the semilocal search for the defect's structures."]}}